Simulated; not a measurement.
{"material": "amorphous Sn₅₃In₄₇ oxide", "nominal_atomic_percent": {"In": 17.0, "O": 63.83, "Sn": 19.17}, "how_its_cells_were_made": "The learned potential PET-MAD-S 1.6 cooled 6 melts of about 100 atoms (starting temperature 3300 to 3800 K) at 73 to 230 K/ps, with its pressure corrected to DFT's, to 45% of their starting temperature, and then to 300 K in a few ps. VASP, in r²SCAN+rVV10 without spin, then relaxed each glass's atoms and volume at 0 K. Springs kept the hot anions from pairing. So fast a quench leaves more disorder than a real glass has, and the composition may really crystallise or unmix.", "cell": "Number 6 of 6. One cell's values scatter about the glass's.", "atoms_in_the_cell": {"In": 18, "O": 65, "Sn": 19}, "structure": {"method": "A learned potential's quench, last relaxed in r²SCAN+rVV10 by our DFT code.", "cubic_cell_side_angstrom": 10.971, "positions_angstrom": {"In": [[8.66, 6.98, 4.89], [4.72, 3.37, 1.99], [6.44, 6.73, 2.6], [0.61, 10.25, 5.15], [3.25, 8.23, 3.07], [2.37, 5.72, 1.47], [0.51, 0.59, 2.04], [2.02, 2.94, 10.38], [3.59, 5.7, 8.33], [4.9, 10.61, 0.59], [9.95, 4.68, 2.54], [7.79, 2.16, 1.69], [7.5, 10.09, 3.39], [5.14, 6.69, 10.9], [0.85, 4.11, 7.5], [6.75, 5.46, 7.75], [9.45, 2.25, 8.8], [8.18, 7.68, 10.17]], "O": [[9.43, 0.92, 2.03], [3.7, 7.86, 7.97], [6.0, 5.01, 1.19], [1.35, 7.99, 5.91], [6.4, 2.84, 3.06], [2.35, 6.34, 3.54], [8.41, 0.23, 5.08], [5.52, 5.16, 9.47], [9.28, 8.06, 8.38], [3.66, 1.46, 5.17], [2.57, 10.25, 0.02], [2.13, 5.4, 6.19], [5.28, 1.68, 7.5], [8.84, 9.11, 1.95], [1.93, 10.51, 6.8], [2.8, 9.82, 4.41], [8.34, 1.41, 10.45], [10.0, 7.16, 0.26], [8.17, 5.59, 3.3], [7.71, 5.4, 5.97], [6.05, 2.59, 0.02], [8.96, 3.17, 3.71], [0.44, 4.91, 1.0], [4.46, 10.23, 7.05], [10.9, 3.61, 9.47], [7.96, 0.95, 7.8], [1.88, 2.57, 6.51], [5.83, 10.94, 4.45], [4.58, 8.7, 10.35], [0.16, 1.3, 4.65], [10.38, 0.29, 8.67], [2.56, 4.02, 8.74], [2.15, 1.38, 2.99], [5.57, 10.91, 9.62], [8.74, 3.94, 0.86], [4.85, 5.17, 6.77], [3.0, 6.42, 10.33], [6.98, 0.05, 1.51], [6.52, 7.46, 8.72], [0.43, 9.71, 3.12], [1.15, 8.89, 9.02], [6.97, 9.73, 7.11], [1.69, 7.84, 1.28], [0.52, 4.23, 4.11], [10.12, 9.39, 6.43], [4.54, 9.67, 2.39], [3.1, 3.91, 0.86], [0.45, 6.08, 8.6], [7.21, 8.14, 4.06], [10.04, 3.01, 6.89], [0.78, 1.49, 0.15], [3.43, 3.87, 3.88], [10.51, 6.88, 3.32], [7.35, 2.57, 5.75], [10.77, 10.01, 0.38], [5.63, 5.35, 4.01], [2.45, 1.22, 9.01], [8.06, 9.75, 9.86], [4.12, 7.55, 5.04], [10.27, 6.42, 6.09], [7.48, 3.4, 8.79], [6.84, 7.57, 0.75], [4.45, 1.29, 1.83], [8.44, 5.6, 9.66], [4.28, 6.83, 1.88]], "Sn": [[3.92, 5.51, 5.02], [4.01, 0.33, 3.54], [7.18, 4.11, 4.43], [10.4, 5.4, 10.27], [0.06, 7.78, 7.53], [5.47, 9.14, 8.47], [7.1, 4.33, 10.63], [1.91, 2.66, 4.51], [8.78, 10.63, 0.52], [1.03, 10.9, 9.8], [10.7, 8.33, 1.8], [8.85, 10.01, 7.93], [0.83, 6.17, 4.8], [3.24, 1.11, 7.14], [3.18, 8.88, 6.26], [6.58, 0.67, 6.16], [2.54, 8.35, 10.38], [6.52, 1.63, 9.23], [9.36, 2.02, 5.28]]}}, "density": {"method": "The volume that VASP's r²SCAN+rVV10 gave after the learned potential's quench.", "known_error": "It was 4% from the measured density (root mean square) in 45 oxide glasses and dense films.", "g_per_cm3": 6.74}, "thermal_conductivity": {"method": "Calculated by the harmonic theory of Allen and Feldman, in r²SCAN+rVV10 without spin, by our plane-wave PAW DFT code. That relaxed the cell's atoms again at its volume, to 0.003 eV/Å, and found its force constants by perturbation theory, at 500 eV and Γ. They were interpolated to 4×4×4 wavevectors, with the long-ranged forces of the Born charges. A mode's diffusivity sums its couplings to the others by the heat flux, and we gave that sum's delta function a Gaussian's standard deviation of 1 meV, which is four spacings of the lower half of the modes. The modes have Bose–Einstein statistics, and the structure is frozen at every temperature. Anharmonicity, the long free paths of sound waves, any electrons' heat and a film's interfaces are left out.", "known_error": "It usually reads low, and it failed its check on films. For about 55 bulk oxide glasses at room temperature, it gave a median 0.8 of the measured value, and 0.65 to 1.1 for eight in ten. About a quarter of those were measured as diffusivities, which we multiplied by our own heat capacities. For 19 oxide and nitride films the median was 0.8 too, but that range was 0.5 to 1.6, and it predicted the changes between one laboratory's films no better than assuming none. In–Zn and In–Ga–Zn oxides read 0.45 to 0.75, and no oxide of Hf or Zr could be checked. Other temperatures are nearly unchecked, and the cold values can be much lower still, as Si₃N₄'s was at 100 K.", "at_300_k_w_per_m_k": 0.796, "along_x_y_and_z_at_300_k_w_per_m_k": [0.776, 0.81, 0.802], "by_temperature_w_per_m_k": {"100 K": 0.42, "150 K": 0.565, "200 K": 0.669, "250 K": 0.744, "300 K": 0.796, "400 K": 0.86, "500 K": 0.895, "600 K": 0.916}}, "dielectric_response": {"method": "Perturbation theory in r²SCAN+rVV10 by our DFT code, on a shifted 2×2×2 mesh, with the ions' part from the harmonic modes at Γ. One soft mode can dominate that part in a cell.", "known_error": "These weren't themselves checked against measurements. In 356 oxide cells both constants were a median 2% above those of a method in VASP, whose static constant erred by about 25% against measured oxides. That one was 1.6 to 1.8 times too high for five of nine films with much La or Zr, and only 0.4 to 0.6 of the four highest measured constants, those of Nb₂O₅, SrTa₂O₆, LaLuO₃ and a bismuth borate.", "electronic_dielectric_constant": 4.35, "static_dielectric_constant": 13.8, "mean_born_charges_e": {"In": 3.36, "O": -2.11, "Sn": 4.05}}, "notes_on_the_results": {"remarks": ["1 of the 6 melts showed Bragg peaks at first, and ended amorphous only when cooled again, faster."]}, "run_times": ["r²SCAN+rVV10 relaxation, perturbation theory with a field and Allen–Feldman sums in our DFT code (102 atoms): 650 s on 16 vCPUs (AMD EPYC)."]}